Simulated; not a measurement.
{"material": "amorphous Sc₂O₃", "defect": "interstitial Li", "method": "These results are calculated by density functional theory, in the hybrid HSE06 unless a key names another functional. The film is modelled by 6 periodic cells, with no surface, which were chosen from 11 for a low energy and a wide gap. First the learned potential PET-MAD-S 1.6 quenched them from the melt at about 300 K/ps, with springs to keep hot anions from pairing. r²SCAN then aged each by keeping whichever of over 100 local disturbances lowered it, and r²SCAN+rVV10 relaxed it to zero stress. Plain r²SCAN then relaxed its atoms once more. Each site is a random hollow of a cell. The film only relaxes about the defect, and isn't melted or annealed with it, so an impurity that was there during growth may be bonded otherwise. The search can move the defect by a bond or more, and to another place at each charge. Our plane-wave PAW DFT code relaxed each charge at fixed volume and spin, first in r²SCAN (500 eV) from distorted starts and from the neighbouring charges' structures, and then in HSE06 (450 eV) from the best of those, at Γ. Spin–orbit coupling and zero-point motion are left out. Charged cells have Kumagai and Oba's correction, and vertical levels that of Gake et al., both in our own code, with the film's dielectric constants from perturbation theory in r²SCAN, at Γ in one to three of its cells.", "known_error": "In our tests, mostly on vacancies, H and main-group guests in oxides and nitrides, a site's thermodynamic level in HSE06 moved by 0.05 eV in VASP at the same structures (root mean square), by 0.2 in a cell four times as large, and by 0.2 with 60% more starts, which moved a mean of six sites by 0.1. Most hardly moved, and a few by 1 eV or more. Those starts moved HSE06's vertical levels by 0.4 eV, and formation energies in both HSE06 and r²SCAN by 0.2, apart from two sites in Si₃N₄. Where we compared them, HSE06's gaps of such cells lay from about 1.5 eV under measured ones (SiO₂ and AlN) to about 1 over (Nb₂O₅), so whether a level near an edge is in a real film's gap isn't settled.", "check_against_measurements": "In HSE06, eleven vertical levels in amorphous oxides were 0.9 eV from measured absorption, photoemission and detrapping energies (root mean square), which misses our bar of 0.6, though an absorption also has the attraction that these leave out. The error in a change was 1.2 eV, against 2.1 for predicting none. HSE06's thermodynamic levels in two silicate glasses failed against redox potentials in melts: under 80% of pairs were in order, and changes were worse than predicting none. A melt compensates each charge and these cells don't, and the errors follow the defect's charge, by about 1 eV for each unit.", "definitions": "A level is the Fermi level at which two relaxed charges are equal in energy, whatever barrier lies between them. A vertical level keeps the atoms of its first charge, and has no attraction between electron and hole. Each method's edges are its own highest filled and lowest empty levels of the same cell with nothing added. They can be tail states, and they and the film's own traps can lie on the miscoordinated atoms that a fast quench leaves. U is the level at which a charge gains an electron less that at which it loses one. It is given only at sites where every carrier is on or beside the defect, and the spin on the Li changes in both steps with no bond between anions made or broken, so its mean needn't be the difference of the mean levels. A carrier counts as spread if under about half of it lies in a sphere of 15 atoms' volume. So small a cell can't hold a shallow, hydrogen-like state. A state with no unpaired electron is spin-restricted. Each method has its own state of each charge, which is the lowest that it found, except that one with a spread carrier has to be 0.7 eV lower to count, and one with a carrier trapped elsewhere 0.5 eV. Charges that weren't tried can be lower, as the film itself can trap further carriers. A bond is any contact within 0.45 Å of the covalent radii's sum that no third atom bridges at over 80°. Formation energies have the Fermi level at the method's own valence edge, and exchange atoms with bcc Li. They leave out what the glass itself gained, where undoing the defect shows a gain. If the Li held all the change, its formal valence would be the charge. An atom's spin or share is that in its Voronoi cell.", "charges_tried": ["+1", "0"], "site": "5 of 6", "place_angstrom": [1.92, 9.12, 0.25], "the_host_cells_atoms_by_number_of_bonds_in_r2scan": {"O": {"3": 8, "4": 53, "5": 2}, "Sc": {"5": 11, "6": 26, "7": 5}}, "structure_before_relaxing_made_from_the_r2scan_host": {"lattice_angstrom": [[10.518, -0.123, 0.108], [-0.118, 10.982, 0.083], [0.105, 0.084, 10.846]], "positions_angstrom": {"O1": [6.5, -0.03, 3.46], "O2": [6.84, 2.67, 5.05], "O3": [3.23, 4.29, 2.77], "O4": [3.95, -0.95, 3.33], "O5": [5.04, 7.86, 0.3], "O6": [5.99, 0.11, 6.39], "O7": [1.18, 1.28, 5.27], "O8": [9.23, 2.09, 10.16], "O9": [8.89, 8.97, 6.63], "O10": [5.4, 5.91, -1.46], "O11": [10.9, 10.58, 10.19], "O12": [6.25, -0.32, 0.74], "O13": [9.0, -0.37, 1.39], "O14": [6.27, 8.39, 5.98], "O15": [8.16, 3.49, 7.5], "O16": [5.26, 9.25, 8.31], "O17": [3.16, 1.71, 8.37], "O18": [5.86, 2.42, 2.44], "O19": [6.55, 3.13, 10.33], "O20": [8.63, 0.66, 7.03], "O21": [10.67, 5.75, 2.15], "O22": [0.53, 10.8, 7.45], "O23": [5.48, 3.18, 7.77], "O24": [0.5, 2.74, 8.07], "O25": [7.52, 6.22, 3.82], "O26": [0.6, 2.98, 2.21], "O27": [2.74, 4.35, 7.74], "O28": [1.46, 2.12, 10.8], "O29": [7.48, 7.95, 8.78], "O30": [11.72, 0.1, 1.99], "O31": [9.42, 0.78, 4.06], "O32": [5.35, 4.83, 4.64], "O33": [3.49, 9.95, 0.95], "O34": [5.79, 8.33, 3.07], "O35": [3.35, 1.62, 3.09], "O36": [3.02, 10.1, 9.26], "O37": [5.55, 5.5, 1.45], "O38": [8.7, 8.67, 3.5], "O39": [9.23, 3.96, 4.58], "O40": [8.34, 5.58, 9.3], "O41": [8.46, 2.61, 1.83], "O42": [0.13, 5.57, 7.64], "O43": [3.38, 10.1, 5.92], "O44": [1.27, 3.91, 5.24], "O45": [11.55, 6.57, 4.77], "O46": [8.19, 5.34, 1.13], "O47": [3.52, 7.18, 3.81], "O48": [-0.1, 8.02, 9.47], "O49": [8.73, 6.26, 6.18], "O50": [6.28, 5.56, 6.9], "O51": [2.6, 6.85, 1.38], "O52": [7.87, 8.06, 0.92], "O53": [2.52, 6.78, 9.68], "O54": [5.7, 11.73, 9.17], "O55": [8.25, 10.55, 9.48], "O56": [1.39, 8.05, 7.1], "O57": [3.48, 4.03, 10.62], "O58": [3.83, 2.79, 5.69], "O59": [3.76, 6.68, 6.73], "O60": [0.93, 9.63, 4.45], "O61": [-0.04, 8.36, 1.3], "O62": [3.76, 12.43, 0.53], "O63": [0.44, 4.79, 10.35], "Sc64": [4.93, 9.73, 10.27], "Sc65": [2.27, 8.16, 5.33], "Sc66": [4.77, 0.51, 2.03], "Sc67": [1.0, 6.9, 11.03], "Sc68": [4.08, 6.03, 10.86], "Sc69": [-0.15, 9.83, 2.69], "Sc70": [2.46, 0.13, 4.19], "Sc71": [1.27, 9.39, 8.56], "Sc72": [10.0, 0.84, 8.66], "Sc73": [1.88, 3.52, 9.44], "Sc74": [7.03, 6.83, 10.56], "Sc75": [2.06, 2.59, 6.62], "Sc76": [2.07, 5.88, 3.12], "Sc77": [4.53, 3.13, 3.89], "Sc78": [4.14, 10.96, 7.67], "Sc79": [3.9, 8.4, 2.1], "Sc80": [8.91, 6.89, 2.31], "Sc81": [9.2, 7.08, 8.05], "Sc82": [5.51, 6.31, 3.33], "Sc83": [9.27, 9.21, -0.13], "Sc84": [2.1, 6.3, 7.84], "Sc85": [7.44, 4.71, 5.33], "Sc86": [7.19, 9.55, 2.24], "Sc87": [7.39, 1.07, 10.39], "Sc88": [6.74, 4.52, 8.58], "Sc89": [9.63, 4.0, 8.81], "Sc90": [10.09, -0.31, 5.8], "Sc91": [7.99, 7.82, 5.19], "Sc92": [4.67, 2.43, 9.55], "Sc93": [5.48, 7.33, 7.62], "Sc94": [4.44, 4.57, 6.56], "Sc95": [2.24, 11.23, 10.89], "Sc96": [7.3, 9.84, 7.71], "Sc97": [10.63, 2.53, 4.25], "Sc98": [6.94, 1.9, 6.86], "Sc99": [2.62, 2.8, 1.51], "Sc100": [7.62, 1.66, 3.51], "Sc101": [6.74, 3.82, 1.28], "Sc102": [9.84, 4.16, 1.33], "Sc103": [5.27, 9.84, 4.9], "Sc104": [-0.06, 5.33, 5.59], "Sc105": [-0.33, 1.41, 0.99], "Li106": [1.92, 9.12, 0.25]}}, "gap_in_hse06_ev": 5.32, "gap_in_r2scan_ev": 4.04, "levels": [{"charges": "+1/0", "above_valence_edge_in_hse06_ev": 4.96, "below_conduction_edge_in_hse06_ev": 0.36, "above_valence_edge_in_r2scan_ev": 4.12}], "vertical_levels": [{"from_charge": "0", "to_charge": "+1", "above_valence_edge_in_hse06_ev": 3.59, "below_conduction_edge_in_hse06_ev": 1.73}], "states_in_hse06": [{"charge": "+1", "unpaired_electrons": 0, "lowest_of_the_charges_tried_at_fermi_levels": "below 4.96 eV", "formation_energy_in_r2scan_ev": -3.54, "correction_included_in_hse06_ev": 0.13, "bonds_of_the_added_Li": "O at 1.87, O at 1.90, O at 1.91, O at 2.13 Å", "other_minima": [{"uncorrected_energy_over_this_in_hse06_ev": 0.15, "unpaired_electrons": 0}], "unpaired_electrons_tried_in_either_method": [0], "starts": {"HSE06": 2, "r²SCAN": 8}, "largest_force_ev_per_angstrom": 0.025, "relaxed_positions_of_atoms_that_moved_over_0.15_angstrom": {"O3": [3.08, 4.33, 2.77], "O4": [3.93, -0.87, 3.17], "O11": [11.05, 10.6, 10.34], "O15": [8.2, 3.39, 7.64], "O17": [3.27, 1.53, 8.43], "O24": [0.58, 2.75, 8.22], "O30": [11.63, 0.08, 2.24], "O33": [3.21, 9.91, 0.7], "O36": [3.07, 9.96, 9.01], "O38": [8.53, 8.67, 3.49], "O43": [3.44, 9.98, 5.81], "O44": [1.15, 3.75, 5.39], "O45": [11.67, 6.43, 4.91], "O53": [2.37, 6.3, 9.67], "O54": [5.89, 11.81, 9.02], "O61": [-0.03, 8.51, 1.4], "O63": [0.3, 4.77, 10.54], "Sc69": [-0.44, 10.0, 2.91], "Sc70": [2.33, 0.12, 3.95], "Sc73": [1.88, 3.87, 9.53], "Sc78": [4.23, 10.84, 7.51], "Sc95": [2.47, 11.55, 10.24], "Sc102": [9.75, 4.17, 1.57], "Li106": [1.39, 9.73, 1.05]}}, {"charge": "0", "unpaired_electrons": 1, "carriers": "on or beside the defect", "lowest_of_the_charges_tried_at_fermi_levels": "above 4.96 eV", "formation_energy_in_r2scan_ev": 0.58, "bonds_of_the_added_Li": "O at 1.88, O at 1.97, O at 2.10, O at 2.17, O at 2.30 Å", "atoms_with_most_spin": [{"atom": "Sc67", "spin": 0.34, "from_the_added_atom_angstrom": 2.6, "bonds": "O at 2.10, O at 2.11, O at 2.13, O at 2.19, O at 2.27, O at 2.50 Å"}, {"atom": "Li106", "spin": 0.18}, {"atom": "Sc71", "spin": 0.13, "from_the_added_atom_angstrom": 2.8, "bonds": "O at 1.96, O at 1.99, O at 2.06, O at 2.13, O at 2.23 Å"}], "other_minima": [{"uncorrected_energy_over_this_in_hse06_ev": -0.11, "unpaired_electrons": 1, "carriers": "some trapped elsewhere in the film"}], "unpaired_electrons_tried_in_either_method": [1], "starts": {"HSE06": 2, "r²SCAN": 15}, "largest_force_ev_per_angstrom": 0.032, "relaxed_positions_of_atoms_that_moved_over_0.15_angstrom": {"Sc64": [5.12, 9.87, 10.26], "Li106": [3.04, 8.31, -0.47]}}]}